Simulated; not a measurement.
{"formula": "Ba2Pd3AuSn4", "space_group": "P-4m2", "property": "phonon-limited electrical resistivity", "method": {"name": "An attempt at harmonic phonons and their coupling to the electrons by linear response in r²SCAN, without spin–orbit coupling", "program": "dft", "known_error": "In our tests, several metals that have been made had an imaginary phonon in PBEsol, and of the 48 that didn't, three had one in r²SCAN."}, "structure": {"cell": {"a": 4.776, "c": 10.905}, "sites": [["Ba", "2g", 0, 0.5, 0.247], ["Pd", "1a", 0, 0, 0], ["Pd", "2g", 0, 0.5, 0.6236], ["Au", "1b", 0.5, 0.5, 0], ["Sn", "1c", 0.5, 0.5, 0.5], ["Sn", "1d", 0, 0, 0.5], ["Sn", "2g", 0, 0.5, 0.8747]], "relaxed_in": "r²SCAN", "starting_structure": "a calculated one from the Alexandria database"}, "values": {"resistivity_300K_microohm_cm": null}, "ground_state": {"method": "r²SCAN", "program": "dft", "energy_above_hull_meV_per_atom": 7, "magnetic_order": "none"}, "notes_on_the_results": {"notes": ["No value is given. In r²SCAN it has an imaginary harmonic phonon, of 3.2i meV at Γ. The crystal may distort, or be held by its atoms' own motion, or the functional may be wrong. A mode this small can also come from too few k-points. Over the two modes of that frequency, Pd has 36% of the atoms' mean square displacement, Sn 36% and Au 25%. That displacement is 100% in the plane of a and b. Of the mean square motion between Pd and its nearest neighbours (Sn), 1% is along the bonds and the rest across them. Spin–orbit coupling is left out, which may matter with Au."]}, "run_times": {"this_property": ["r²SCAN single point, 2 runs (10 atoms): 14 s (75 k-points) and 38 s (384 k-points) on 4 vCPUs (Intel Xeon).", "r²SCAN relaxation (10 atoms, 144 k-points, 2 steps): 23 s on 4 vCPUs (Intel Xeon).", "r²SCAN DFPT electron–phonon coupling with its ground state, Boltzmann resistivity and Eliashberg equations, stopped early after an imaginary phonon (10 atoms, 64 k-points, 8-point q-mesh): 2.8 min on 60 vCPUs (Intel Xeon).", "Together these used 2.9 vCPU-hours."]}}